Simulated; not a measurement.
{"formula": "YTiTaO6", "space_group": "P-31c", "property": "electronic permittivity and Born charges", "method": {"name": "HSE06 perturbation theory, with the ions held, on the structure from r²SCAN", "program": "dft", "known_error": "In our tests of HSE06 on 19 crystals without moments, the electronic permittivity was typically 2% from the measured one, and at worst 35% too low."}, "notes": ["The indices and the reflectance, at normal incidence, hold well below the gap and above the vibrations, and the polarisability is by Clausius and Mossotti's relation. A single permittivity is a mean over directions, and the single index and the reflectance follow from the mean electronic permittivity. The principal indices are listed lowest first, and the birefringence is their spread.", "Tensors have x along a and y in the plane of a and b, and a Born tensor is that of the atom at its site's listed position, with a row for each direction of the field.", "The values leave out spin–orbit coupling.", "The remaining notes are on the crystal's structure and ground state.", "In a wide-gap oxide of Ti, V, Nb, Ta, Mo or W, the gap in r²SCAN is typically 0 to 15% below the measured edge of absorption, by our tests."], "caution": "Some of these results are doubtful; see the notes after them.", "values": {"electronic_permittivity": 4.29, "refractive_index": 2.07, "principal_refractive_indices": [1.908, 2.147, 2.147], "birefringence": 0.24, "reflectance_below_the_gap": 0.122, "electronic_polarisability_Å3_per_formula_unit": 14.0, "electronic_permittivity_tensor": [[4.61, 0, 0], [0, 4.61, 0], [0, 0, 3.64]], "born_charges_e": [{"site": "Y", "mean": 4.44, "tensor": [[4.16, -0.01, 0], [0.01, 4.16, 0], [0, 0, 5.0]]}, {"site": "Ti", "mean": 5.2, "tensor": [[6.13, 0, 0], [0, 6.13, 0], [0, 0, 3.33]]}, {"site": "Ta", "mean": 6.24, "tensor": [[7.33, 0, 0], [0, 7.33, 0], [0, 0, 4.07]]}, {"site": "O", "mean": -2.65, "tensor": [[-3.35, -0.61, 0.55], [-0.6, -2.52, -0.83], [0.55, -0.82, -2.07]]}]}, "structure": {"cell": {"a": 5.166, "c": 9.679}, "sites": [["Y", "2b", 0, 0, 0], ["Ti", "2c", "1/3", "2/3", 0.25], ["Ta", "2d", "2/3", "1/3", 0.25], ["O", "12i", 0.0032, 0.3621, 0.1395]], "relaxed_in": "r²SCAN", "starting_structure": "a calculated one from the Alexandria database"}, "ground_state": {"method": "r²SCAN", "program": "dft", "energy_above_hull_meV_per_atom": 34, "magnetic_order": "none"}, "notes_on_the_results": {"notes": ["The structure's stability wasn't tested in HSE06. In r²SCAN a vibration at Γ is imaginary, at 32i cm⁻¹.", "The remaining notes are on the crystal's structure and ground state.", "The crystal lies 34 meV per atom above another structure of this formula, one built by analogy with a form of HoTiTaO₆, in space group P2_1/c."]}, "run_times": {"this_property": ["HSE06 single point (18 atoms, 12 k-points): 5 s on 16 vCPUs (AMD EPYC).", "HSE06 DFPT permittivity and Born charges with their ground state (18 atoms, 12 k-points, further k-points of its own for the field's response): 79 s on 16 vCPUs (Intel Xeon).", "Together these used 22 vCPU-minutes."]}}